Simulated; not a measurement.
{"formula": "Ba3CaPd8", "space_group": "R3m", "property": "orbital make-up of the electronic states", "method": {"name": "r²SCAN, with Löwdin's projections of the states", "program": "our DFT code", "known_error": "In our tests on 61 crystals, our DFT code and VASP agreed within 0.05 eV on a centre and 1 point on a share nine times in ten, but another choice of orbitals often changes a share by 10 to 60% of itself, and typically moves a centre by 0.1 eV, or by 0.3 for an early metal's d and 0.7 for a metal's p."}, "notes": ["Our DFT code projects the states on free atoms' orbitals, made orthogonal by Löwdin's method, and our own script averages over energy, so counts and shares are approximate.", "A shell's centre is the mean energy of the middle 80% of its filled states, over all its element's atoms, and its marks are the means around their 10% and 90% points. Its count includes its share of the bonds, so a formally empty shell has one too.", "Energies are from the Fermi level, and states are counted down to −12 eV, or −17 for Ba 5p. A shell may have gaps between its marks, so its centre is a mean and needn't be a level. Weight in a distant band can pull a mark far out, and the centre too.", "Densities of states are of both spins, and are converged to about 5%, except beside narrow peaks and in dips. Those at the Fermi level are averaged over about 0.1 eV, so beside a steep edge they take in its tail.", "The empty d shells of Ba and Ca are projected on for the shares, and not for the counts.", "The d shells of Ba and Ca are wide enough to take in part of the neighbours' states, so their weight at the Fermi level can be too high.", "These states are calculated without spin–orbit coupling, which would split Ba 5p."], "caution": "Some of these results are doubtful; see the notes after them.", "values": {"filled_shells": {"Ba 5p": {"electrons_per_atom": 5.9, "centre_eV": -13.82, "lower_mark_eV": -14.6, "upper_mark_eV": -12.5}, "Pd 4d": {"electrons_per_atom": 9.5, "centre_eV": -2.7, "lower_mark_eV": -4.0, "upper_mark_eV": -1.4}}, "states_at_the_fermi_level_per_eV_per_atom": 0.31, "mean_states_per_eV_per_atom_in_ranges_from_the_fermi_level": {"−1.5 to 0 eV": 0.61, "−0.3 to 0 eV": 0.17, "0 to 0.3 eV": 0.37, "0 to 1.5 eV": 0.42}, "shares_at_the_fermi_level_percent": {"Pd 4d": 30, "Ba 5d": 26, "Ca 3d": 3, "the rest": 41}, "states_at_the_fermi_level_per_eV_per_atom_of_its_element": {"Ba 5d": 0.32, "Ca 3d": 0.11, "Pd 4d": 0.14}}, "structure": {"cell": {"a": 5.612, "c": 27.514}, "sites": [["Ba", "3a", 0, 0, 0], ["Ba", "3a", 0, 0, 0.1253], ["Ba", "3a", 0, 0, 0.5018], ["Ca", "3a", 0, 0, 0.6267], ["Pd", "3a", 0, 0, 0.3128], ["Pd", "3a", 0, 0, 0.8134], ["Pd", "9b", 0.1662, 0.8338, 0.8987], ["Pd", "9b", 0.1679, 0.8321, 0.3945]], "relaxed_in": "r²SCAN", "starting_structure": "a calculated one from the Alexandria database"}, "ground_state": {"method": "r²SCAN", "program": "our DFT code", "energy_above_hull_meV_per_atom": 23, "magnetic_order": "none"}, "notes_on_the_results": {"notes": ["Within 1.5 eV of the Fermi level the density of states, per eV and atom and averaged over about 0.1 eV, is highest (1.47) at −1.45 eV. Within 1.5 eV of the Fermi level it is lowest (0.11) at −0.15 eV.", "The rest of the states lies in shells that aren't named, such as most elements' outer s, or in no orbital, as between the atoms. At the Fermi level it is so large that the named shells are a poor description. Most metals' empty p shells aren't projected on, so their neighbours' counts and shares take in part of that weight."]}, "run_times": {"this_property": ["Our DFT code, r²SCAN single point with density of states, 2 runs (12 atoms, 8×8×8 k-mesh, 14×14×14 k-mesh for the density of states): 69 to 93 s each on 16 vCPUs (AMD EPYC).", "Of these, the runs added for the analysis of the shells (methods run: r²SCAN) used 18 vCPU-minutes.", "Of these, the runs added for the analysis of the Fermi level (methods run: r²SCAN) used 25 vCPU-minutes.", "A calculation may also rest on runs that weren't added for it."]}}